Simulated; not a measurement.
{"formula": "Er", "space_group": "P6_3/mmc", "property": "relaxed structure and ground state", "method": {"name": "SCAN", "program": "VASP 6.6.1", "in_general": "The crystal is relaxed with density functional theory in VASP, a plane-wave PAW code, using SCAN, a meta-GGA functional, with spin. DFT starts from a learned potential's guess (PET-MAD or PET-OMat) where that lies near the starting structure, and from the starting structure too where the guess goes far. A few collinear magnetic orders are tried wherever a moment survives, and the relaxation keeps the starting symmetry unless such an order lowers it. All this is at 0 K, for perfectly ordered crystals, without zero-point energy, spin–orbit coupling, a Hubbard U or long-range dispersion forces. VASP gives the energies, forces and stresses, and our own optimiser moves the atoms and the cell, with the stress corrected for the finite cutoff.", "caveats": ["Holding 4f in the core can leave false steps in formation energy against La and Lu, which keep it in the valence. We haven't measured them in SCAN. A frozen 4f shell overstates the lanthanides' contraction. In our r²SCAN tests against measured cells, insulators' volumes were typically 2% too large with Pr or Nd and 1 to 2% too small with Dy to Tm, against 0.5% too large with Y, La or Lu.", "Our PAW files hold the 4f electrons of Er in the core, as those of a trivalent ion, so its 4f moments and levels are left out unless a method treats that shell by name."]}, "notes": ["Er is calculated as trivalent, with its 4f electrons held in the core, so their moment and levels are left out.", "Holding 4f in the core can leave false steps in formation energy against La and Lu, which keep it in the valence. We haven't measured them in SCAN. A frozen 4f shell overstates the lanthanides' contraction. In our r²SCAN tests against measured cells, insulators' volumes were typically 2% too large with Pr or Nd and 1 to 2% too small with Dy to Tm, against 0.5% too large with Y, La or Lu."], "structure": {"cell": {"a": 3.526, "c": 5.545}, "sites": [["Er", "2c", "1/3", "2/3", 0.25]], "relaxed_in": "SCAN", "starting_structure": "a measured one from the Crystallography Open Database", "before_relaxation": {"space_group": "P6_3/mmc", "cell": {"a": 3.559, "c": 5.587}, "sites": [["Er", "2c", "1/3", "2/3", 0.25]]}}, "values": {"volume_Å3_per_atom": 29.86, "density_g_per_cm3": 9.3, "formation_energy_eV_per_atom": 0.0, "band_gap_eV": 0.0, "magnetic_order_without_4f_moments": "ferromagnetic", "net_spin_moment_without_4f_moments_μB_per_formula_unit": 0.36, "largest_atomic_spin_moment_without_4f_moments_μB": 0.21}, "measured": ["Measured at an unlisted temperature: a = 3.559 Å and c = 5.587 Å (Spedding et al., Acta Crystallographica, 1956; COD 9010995). The relaxed volume is 2.6% smaller."], "notes_on_the_results": {"notes": ["Relaxed Er: space group P6_3/mmc, 2 atoms in the primitive cell, 29.86 Å³ per atom, 9.30 g/cm³", "Neighbours: Er has 12 Er (6 at 3.44 and 6 at 3.53 Å) [anticuboctahedron].", "Formation energy: 0.000 eV per atom, from hcp Er (space group P6_3/mmc, with weak ferromagnetic 5d moments in SCAN).", "Magnetism: ferromagnetic, with a net moment of 0.36 μB per formula unit (μ₀M = 0.141 T). The moments within atomic spheres, whose radii are about 0.4 of each atom's shortest bond and so grow with it, are Er 0.21 μB. DFT often gives a metal weak moments that the real one lacks, so these may not be real. Er's 4f moment is left out, since its 4f electrons are held in the core.", "This is the lowest state found from eight collinear starts. On the structure relaxed from parallel spins, rougher runs with fewer k-points give the states these energies in meV per Er: parallel, 0; no moments, +9.6. With each relaxed and with the full k-points, the best other state lies 5.2 meV per Er higher.", "Band gap (SCAN): none, so it is a metal. The density of states at the Fermi level, averaged over about 0.1 eV, is 1.61 per eV per atom. Its spin polarisation is 7%, in favour of the majority spin."]}, "run_times": {"this_calculation": ["VASP, SCAN single point, 10 runs (light settings): from 21 s (2 atoms, 847 k-points) to 4.7 min (4 atoms, 484 k-points, spin-polarised) on 4 vCPUs (AMD EPYC), summing to 25 min.", "VASP, SCAN single point, 2 runs (spin-polarised, light settings): 2.8 min (4 atoms, 576 k-points) and 7.4 min (8 atoms, 288 k-points) on 16 vCPUs.", "The learned potential PET-OMat, finite-difference Hessian to precondition DFT's relaxation, 4 runs (2 atoms): 8 to 13 s each on 4 vCPUs, summing to 42 s.", "VASP, SCAN relaxation, 3 runs (2 atoms): from 2.3 min (1,008 k-points, 4 steps) to 16 min (968 k-points, spin-polarised, 4 steps) on 4 vCPUs (AMD EPYC), summing to 21 min.", "VASP, SCAN relaxation (2 atoms, 2,250 k-points, spin-polarised, 4 steps): 5.5 min on 16 vCPUs (Intel Xeon).", "VASP, SCAN single point with band energies (2 atoms, 2,250 k-points, bands at 174 k-points, spin-polarised): 2.1 min on 16 vCPUs (Intel Xeon).", "Together these used 7.9 vCPU-hours."]}}